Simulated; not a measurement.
{"series": "Ru(cymene)(tmm)* → Ru(cymene)* + tmm* (tmm is trimethylenemethane, C4H6) (cymene is p-cymene, C10H14) on Ru(0001)", "what_changes": "the layer that covers the face", "about": "These values are gathered from the members' own records, and the series may have further members that aren't given here. A pair of members is compared in the methods that have both. The methods disagree on it if two put it in opposite orders, each by more than any stated margin, and it's otherwise too close to tell if one is within that margin. Signs are counted likewise. A percentage is null where the mean size is within the margin. Agreement between methods doesn't show that they're right.", "quantities": [{"quantity": "the top above the free molecule, in eV", "methods_and_checks": ["Plane-wave PAW DFT. rev-vdW-DF2 made the structures and vibrations, from starts that learned potentials proposed, and r²SCAN+rVV10, optB88-vdW and RPBE are single points on those structures. optB88-vdW is close kin to rev-vdW-DF2, so their agreement shows little. RPBE has no dispersion, so it binds large fragments too weakly, to the slab and to each other. A star marks what is adsorbed. Energies are electronic, with no zero-point energy unless they say so. PET-MAD ran with D3 dispersion. A covered cell keeps its whole layer, and no barrier to getting through that is counted. Against 15 barriers of small molecules on Ru, Rh, Ir and NiAl, derived from measurements (three are those of functionals that match molecular beams, one of them RPBE), the mean absolute error was 0.41 eV (46% of the mean size) in rev-vdW-DF2, 0.50 (55%) in r²SCAN+rVV10, 0.35 (39%) in optB88-vdW and 0.16 (18%) in RPBE. On average rev-vdW-DF2 put the 7 from the gas 0.56 eV (77%) too low, the 5 splittings on the surface 0.29 eV (31%) too low and the 3 recombinations 0.28 eV (22%) too high. In rev-vdW-DF2, 29 differences between them of over 0.2 eV (0.87 on average) were 58% off, and 86% had the right sign. So rev-vdW-DF2 missed our pass mark (0.2 eV and 25%, with differences under 50% off and 85% right in sign). RPBE met it. Trends between faces are barely tested. No measured case had a halogen, a precursor or a large ligand, or was on Mo or a silicide. That check is of clean faces. Among spectators only two values were checked, water's binding among O on Ru and CO's barrier to burning among O on Rh (with 0.44 of a layer, against the measured 0.5), and the mean absolute error was 0.18 eV (20% of the mean size) in rev-vdW-DF2, 0.33 (37%) in r²SCAN+rVV10, 0.18 (21%) in optB88-vdW and 0.27 (30%) in RPBE. These are too few for a pass."], "members": [{"member": "tmm*, 3 in the cell, or 1.9 a nm² (tmm is trimethylenemethane, C4H6)", "note": "On the lowest proposed path DFT couldn't converge this step's saddle, so the barrier is only an estimate, which may be too high or too low. Its own record lists doubts.", "r²SCAN+rVV10": 0.36, "optB88-vdW": 0.61, "RPBE": 3.89}, {"member": "H*, 8 in the cell, or 5.0 a nm²", "note": "The reactants are still whole on both sides of this saddle, so it only changes how they're bound. Its own record lists doubts.", "rev-vdW-DF2": -0.72, "r²SCAN+rVV10": -1.08, "optB88-vdW": -0.75, "RPBE": 1.64}, {"member": "NH*, 12 in the cell, or 7.5 a nm²", "note": "On the lowest proposed path DFT couldn't converge this step's saddle, so the barrier is only an estimate, which may be too high or too low. Its own record lists doubts. ", "rev-vdW-DF2": 1.63, "r²SCAN+rVV10": 1.33, "optB88-vdW": 1.3, "RPBE": 4.17}, {"member": "O*, 12 in the cell, or 7.5 a nm²", "note": "On the lowest proposed path DFT couldn't converge this step's saddle, so the barrier is only an estimate, which may be too high or too low. Its own record lists doubts.", "rev-vdW-DF2": -1.36, "r²SCAN+rVV10": -1.68, "optB88-vdW": -1.52, "RPBE": 0.59}]}]}